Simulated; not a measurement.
{"material": "amorphous Fe₇₆P₁₅B₉", "nominal_atomic_percent": {"B": 9.0, "Fe": 76.0, "P": 15.0}, "how_its_cells_were_made": "The learned potential PET-OMat-S 1.0 cooled 4 melts of about 100 atoms (starting temperature 2400 to 2600 K) at 66 to 70 K/ps, with its pressure corrected to DFT's, to 45% of their starting temperature, and then to 300 K in a few ps. VASP, in r²SCAN at one k-point, with collinear spin from a ferromagnetic start, then relaxed each glass's atoms and volume at 0 K. So fast a quench leaves more disorder than a real glass has, and the composition may really crystallise or unmix.", "cell": "Number 4 of 4. One cell's values scatter about the glass's.", "atoms_in_the_cell": {"B": 9, "Fe": 76, "P": 15}, "structure": {"method": "A learned potential's quench, relaxed in r²SCAN by VASP.", "cubic_cell_side_angstrom": 10.403, "positions_angstrom": {"B": [[4.16, 4.48, 0.93], [1.85, 6.44, 2.1], [4.05, 6.97, 9.04], [1.58, 4.05, 7.47], [6.77, 2.84, 5.76], [3.24, 9.21, 1.7], [2.26, 9.58, 9.17], [9.48, 2.47, 6.3], [2.88, 3.46, 3.66]], "Fe": [[0.7, 2.73, 0.62], [10.13, 3.14, 8.28], [1.17, 7.65, 6.84], [7.86, 1.04, 6.03], [5.01, 8.15, 1.94], [6.4, 1.09, 9.67], [1.88, 7.27, 9.29], [2.26, 4.3, 1.76], [7.32, 6.32, 6.03], [9.52, 9.57, 2.84], [8.31, 4.27, 6.52], [5.82, 4.15, 7.07], [3.85, 5.45, 3.21], [0.17, 9.35, 9.06], [1.45, 1.44, 9.09], [1.43, 8.33, 1.04], [4.84, 3.18, 2.5], [2.94, 7.76, 3.17], [3.89, 8.74, 10.18], [9.82, 4.29, 2.06], [8.63, 3.06, 4.47], [0.71, 5.84, 0.52], [0.72, 3.17, 3.81], [4.8, 0.53, 1.06], [5.7, 5.72, 1.71], [2.85, 9.32, 5.22], [4.58, 2.82, 5.0], [8.05, 5.61, 0.75], [3.32, 8.42, 7.72], [6.63, 10.04, 2.56], [7.42, 3.81, 2.39], [9.28, 7.11, 9.51], [5.6, 9.09, 8.26], [8.87, 1.75, 2.37], [2.4, 0.28, 0.57], [0.08, 0.28, 0.75], [2.78, 1.94, 2.28], [0.32, 5.64, 8.09], [8.12, 0.0, 0.54], [2.6, 4.23, 5.56], [2.37, 1.51, 4.61], [3.04, 6.86, 5.41], [2.95, 5.69, 7.58], [3.3, 2.81, 7.61], [9.29, 8.5, 6.84], [0.6, 7.73, 4.44], [0.23, 4.35, 5.95], [6.02, 6.97, 9.97], [7.53, 7.92, 1.58], [1.19, 2.24, 6.48], [5.52, 10.36, 5.01], [7.88, 10.04, 8.26], [7.76, 2.42, 8.01], [3.44, 6.43, 0.67], [3.5, 2.61, 0.03], [8.4, 2.83, 0.14], [7.36, 5.19, 8.72], [5.7, 7.23, 4.15], [8.4, 7.82, 4.31], [1.6, 9.76, 3.08], [6.55, 1.79, 3.91], [9.87, 6.93, 2.34], [2.01, 4.26, 9.49], [1.36, 5.51, 3.85], [4.04, 10.31, 3.23], [9.93, 1.01, 4.66], [6.48, 4.5, 4.45], [6.97, 8.83, 6.17], [5.31, 6.69, 7.33], [3.93, 0.55, 8.78], [9.93, 0.66, 7.24], [2.01, 0.03, 7.25], [9.27, 5.35, 4.14], [4.6, 4.97, 9.3], [5.74, 1.45, 7.05], [6.08, 3.71, 0.27]], "P": [[7.88, 10.05, 4.39], [6.69, 1.8, 1.52], [0.6, 9.71, 5.63], [3.79, 0.85, 6.24], [6.19, 9.25, 0.15], [9.57, 8.61, 0.73], [7.5, 6.13, 3.05], [4.77, 8.47, 6.0], [0.65, 1.28, 2.64], [9.7, 6.42, 6.06], [7.45, 7.53, 8.06], [9.61, 4.63, 9.86], [9.42, 1.16, 9.36], [5.25, 2.77, 8.78], [4.68, 5.33, 5.54]]}}, "density": {"method": "The volume that VASP's r²SCAN gave after the learned potential's quench.", "known_error": "Against 31 measured amorphous metals it was 3% high on average, and its root-mean-square error in a change was 9%.", "g_per_cm3": 7.09}}